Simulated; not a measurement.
{"formula": "Na2LiB5P2O14", "space_group": "P2_1/m", "property": "elastic stiffness", "method": {"name": "r²SCAN, from the stresses under small strains with the atoms relaxed, at 0 K", "program": "dft", "known_error": "In our tests of r²SCAN on semiconductors and insulators without moments, the bulk modulus was typically 6% from the measured one (167 crystals), and the shear modulus 4%, mostly too high (57)."}, "notes": ["The remaining notes are on the crystal's structure and ground state.", "The gap in r²SCAN is typically 20 to 30% too narrow, by our tests."], "caution": "Some of these results are doubtful; see the notes after them.", "structure": {"cell": {"a": 8.214, "b": 9.209, "c": 8.348, "beta": 115.82}, "sites": [["Na", "2e", 0.1038, 0.25, 0.0366], ["Na", "2e", 0.3399, 0.25, 0.4615], ["Li", "2e", 0.5148, 0.25, 0.2156], ["B", "2e", 0.1094, 0.25, 0.6989], ["B", "2e", 0.4475, 0.25, 0.8491], ["B", "2e", 0.7658, 0.25, 0.0443], ["B", "2e", 0.7787, 0.25, 0.596], ["B", "2e", 0.9154, 0.25, 0.3833], ["P", "4f", 0.3479, 0.5575, 0.2281], ["O", "2e", 0.0887, 0.25, 0.5248], ["O", "2e", 0.2717, 0.25, 0.8428], ["O", "2e", 0.5864, 0.25, 0.0277], ["O", "2e", 0.766, 0.25, 0.4156], ["O", "2e", 0.911, 0.25, 0.2198], ["O", "2e", 0.9617, 0.25, 0.7316], ["O", "4f", 0.202, 0.6185, 0.0495], ["O", "4f", 0.317, 0.618, 0.387], ["O", "4f", 0.3453, 0.1045, 0.2327], ["O", "4f", 0.4659, 0.1184, 0.7482]], "relaxed_in": "r²SCAN", "starting_structure": "a calculated one from the Materials Project"}, "values": {"bulk_modulus_GPa": null, "shear_modulus_GPa": null, "young_modulus_GPa": null, "poisson_ratio": null, "elastically_stable": null, "elastic_constants_GPa": null, "density_g_per_cm3": 2.3}, "measured": ["Measured on LiNa2B5P2O14 (monoclinic): density 2.309 g/cm³ (single crystal, from X-ray cell)."], "ground_state": {"method": "r²SCAN", "program": "dft", "energy_above_hull_meV_per_atom": 0, "magnetic_order": "none"}, "notes_on_the_results": {"notes": ["A strain of about 1% moves atoms by up to 0.16 Å, too far for the stresses to be taken as linear in it, so there are no reliable elastic constants. The crystal is very soft along that motion, or unstable. Atoms of the site O8, counting that element's sites in the structure's order, move furthest, one of them roughly along [110], under the strain ε₂ = −1%, ε₄ = +1.5% (x along a and y in the plane of a and b).", "A linear fit to the stresses all the same gives, in GPa, C₁₁ = 138, C₁₂ = 17.5, C₁₃ = 11.5, C₂₂ = 106, C₂₃ = 20.8, C₃₃ = 156, C₄₄ = −2.4, C₅₅ = 53.5, C₆₆ = −4.6, C₁₅ = 4.0, C₂₅ = −6.0, C₃₅ = −6.0, C₄₆ = 12.4 (atoms relaxed under strains of about 1%, x along a and y in the plane of a and b). By those the crystal would be mechanically unstable, but such a fit can't show that it is. These numbers may be far off, and don't count as results."]}, "run_times": {"this_property": ["r²SCAN relaxation in a fixed cell for the elastic constants, 8 runs (48 atoms, 32 k-points): from 32 s (6 steps) to 68 s (9 steps) on 16 vCPUs (AMD EPYC), summing to 6.2 min."]}}